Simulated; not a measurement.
{"formula": "Rh3Te4", "space_group": "Fd-3m", "property": "relaxed structure and formation energy", "method": {"name": "r²SCAN", "program": "our DFT code", "known_error": "On compounds other than oxides and halides in our tests, it missed measured formation enthalpies by 0.06 eV per atom and volumes by 1.6% on average. Its competing phases and elements may have used any of our builds. Put on one zero, their energies agreed within 0.13 meV per atom in nine of ten, but about one magnetic run in fifty ended in another state."}, "notes": ["A learned potential took the relaxation's first steps, and DFT finished it. No distortion of lower symmetry was looked for, except any that an order of spins or orbitals brings, so the crystal may be unstable against one.", "The values with spin–orbit coupling rest on a further run, with no atom moved. All the others leave it out. In our tests on six compounds, our DFT code and VASP differed by 0.01 eV per atom on average in the coupling's effect on the formation energy.", "The hull is built from a list of measured and predicted phases of these elements, in the same method. Most of those were relaxed by a learned potential and then loosely by DFT, which in a few left the potential's cell as it was.", "In our tests the cohesive energies of 22 transition metals missed by 0.4 eV per atom on average, and a compound carries its elements' errors in proportion.", "The states at the Fermi level are averaged over about 0.1 eV.", "A label such as Rh1 counts that element's sites, in the structure's order.", "The formation energy is relative to fcc Rh and trigonal Te."], "values": {"formation_energy_eV_per_atom": -0.411, "energy_above_hull_meV_per_atom": 18, "cohesive_energy_eV_per_atom": 4.04, "band_gap_eV": 0.0, "states_at_fermi_level_per_eV_per_atom": 0.62, "unenhanced_sommerfeld_coefficient_mJ_per_K2_per_mol_of_atoms": 1.47, "density_g_per_cm3": 8.22, "volume_Å3_per_atom": 23.65, "magnetic_order": "none", "formation_energy_with_spin_orbit_eV_per_atom": -0.4, "band_gap_with_spin_orbit_eV": 0.0, "states_at_fermi_level_with_spin_orbit_per_eV_per_atom": 0.65, "dimensions_of_bonding": 3, "is_polar": false, "nearest_neighbours_Å": {"Rh–Te": 2.54}, "neighbours": {"Rh1": "4 Te at 2.54 Å [RhTe₄ tetrahedron]", "Rh2": "6 Te at 2.66 Å [RhTe₆ octahedron, angles 86 to 94°]", "Te": "4 Rh (1 at 2.54 and 3 at 2.66 Å)"}, "shortest_distances_of_other_pairs_Å": {"Rh–Rh": 3.88}, "lowest_mixture_of_other_formulas": [{"formula": "RhTe", "space_group": "P2_1/c", "share_of_atoms": 0.571, "formation_energy_eV_per_atom": -0.397, "structure_is_by_analogy": true}, {"formula": "RhTe2", "space_group": "C2/m", "share_of_atoms": 0.429, "formation_energy_eV_per_atom": -0.469, "structure_is_by_analogy": true}], "energy_above_that_mixture_meV_per_atom": 17}, "measured": ["Measured on Rh3Te4 (Cr3S4 type, C2/m): band gap 0 eV (metallic, no gap)."], "structure": {"origin_choice": 2, "cell": {"a": 10.982}, "sites": [["Rh", "8a", 0.125, 0.125, 0.125], ["Rh", "16d", 0.5, 0.5, 0.5], ["Te", "32e", 0.2583, 0.2583, 0.2583]], "relaxed_in": "r²SCAN", "before_relaxation": {"source": "a calculated one from the Alexandria database", "space_group": "Fd-3m", "origin_choice": 2, "cell": {"a": 11.046}, "sites": [["Rh", "8a", 0.125, 0.125, 0.125], ["Rh", "16d", 0.5, 0.5, 0.5], ["Te", "32e", 0.2586, 0.2586, 0.2586]]}}, "notes_on_the_results": {"notes": ["Through its 4 Te, Rh1 shares corners with 12 Rh (Rh–Te–Rh 122°). Through its 6 Te, Rh2 shares edges with 6 Rh, and corners with 6 Rh (Rh–Te–Rh 122°).", "The crystal lies 18 meV per atom above another structure of this formula, one from the Materials Project in space group C2/m. That structure has a formation energy of −0.429 eV per atom and 22.2 Å³ per atom, and is listed with 7 atoms in its primitive cell. On its own mesh of k-points, that structure's gap is zero in r²SCAN.", "The RhTe₂ in the mixture lies 37 meV per atom below a measured form, which is in space group Pa-3 (COD 4124648).", "No lower state came from starting with parallel or opposed spins."]}, "run_times": {"relaxation_and_ground_state": ["The learned potential PET-MAD, first guess at the structure, which DFT may not use (14 atoms): 9 s on 4 vCPUs (Intel Xeon).", "Our DFT code, r²SCAN single point, 8 runs (14 atoms): from 13 s (5×5×5 k-mesh, light settings) to 37 s (5×5×5 k-mesh, spin-polarised, light settings) on 4 vCPUs (Intel Xeon), summing to 3.1 min.", "Our DFT code, r²SCAN single point (28 atoms, 64 k-points, spin-polarised, light settings): 34 s on 16 vCPUs (Intel Xeon).", "Our DFT code, r²SCAN relaxation (14 atoms, 5×5×5 k-mesh, 4 steps): 14 s on 16 vCPUs (Intel Xeon).", "Our DFT code, r²SCAN single point with band energies (14 atoms, 5×5×5 k-mesh, bands at 47 k-points): 5 s on 16 vCPUs (AMD EPYC).", "Our DFT code, r²SCAN single point with density of states (14 atoms, 4×4×4 k-mesh, 8×8×8 k-mesh for the density of states): 29 s on 4 vCPUs (Intel Xeon).", "Our DFT code, r²SCAN+SOC single point with density of states (14 atoms, 4×4×4 k-mesh, 8×8×8 k-mesh for the density of states): 25 s on 16 vCPUs (Intel Xeon).", "Together these used 36 vCPU-minutes."]}}